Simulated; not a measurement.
{"formula": "CaRuO3", "space_group": "Pnma", "property": "surface energy and work function", "of": {"face": "(0 0 1)", "termination": "2 O, with O at 0.54 Å beneath it as cut"}, "method": {"name": "r²SCAN on a slab", "program": "dft", "known_error": "In our r²SCAN tests on four faces of Fe and Ni, work functions were 0.25 to 1.0 eV too low, and Fe's mean surface energy matched measurement; other magnets' are untested."}, "notes": ["The slab was started in the crystal's magnetic order, and no other was tried at the face.", "The surface stress is rough: in our test on one face of a metal, it went from 0.8 to 1.9 N/m with the mesh and the thickness.", "The moments are sizes, for each element's outermost atoms, however deep those lie. Each is within a sphere whose radius is about 0.4 of its atom's shortest bond, so a change in that bond at the face changes the value by that alone.", "The cut breaks 14.1 Ca–O (2.29 to 2.54 Å) and 9.4 Ru–O (2.00 Å) bonds per nm², for the two new faces together.", "The slab is bare and stoichiometric. A learned potential (PET-OMat) chose its cut and starting positions, from which r²SCAN relaxed it. A reconstruction may have been missed, and no other thickness was tried.", "The remaining notes are on the crystal's structure and ground state.", "Without a U, r²SCAN can turn an insulating oxide or halide with moments into a metal.", "r²SCAN can give a metal moments that are too large, or that the real one lacks, and can choose the wrong order."], "caution": "The crystal's structure or ground state is in some doubt; see the notes after the results.", "values": {"surface_energy_J_per_m2": 1.43, "work_function_eV": 4.23, "tensile_surface_stress_averaged_over_directions_N_per_m": 0.4, "outer_atoms_move_out_from_slab_middle_A": {"O": -0.16}, "moment_within_spheres_of_topmost_atoms_μB": {"Ru": 1.1}, "their_moment_within_spheres_in_the_crystal_μB": {"Ru": 1.14}}, "structure": {"cell": {"a": 5.548, "b": 7.655, "c": 5.338}, "sites": [["Ca", "4c", 0.0599, 0.25, 0.4836], ["Ru", "4a", 0, 0, 0], ["O", "4c", 0.4735, 0.25, 0.5963], ["O", "8d", 0.2024, 0.5482, 0.6976]], "relaxed_in": "r²SCAN", "starting_structure": "a measured one from the Crystallography Open Database", "slab": {"atoms": 40, "thickness_A": 10.7, "surface_cell": {"a": 5.55, "b": 7.65, "gamma": 90.0}}}, "ground_state": {"method": "r²SCAN", "program": "dft", "energy_above_hull_meV_per_atom": 0, "magnetic_order": "ferromagnetic"}, "notes_on_the_results": {"notes": ["The remaining notes are on the crystal's structure and ground state.", "The ground state leaves out spin–orbit coupling, which is strong on Ru, and can change or remove the moments, and with them the order and any gap."]}, "run_times": {"this_property": ["The learned potential PET-OMat, first guess at the structure, which DFT may not use (20 atoms): 10 s on 4 vCPUs (AMD EPYC).", "The learned potential PET-OMat, screening and relaxations of candidate slabs, 4 runs: from 68 s (at most 96 atoms, 1 face) to 5.9 min (at most 96 atoms, 11 faces) on 16 vCPUs, summing to 13 min.", "r²SCAN relaxation in a fixed cell, 3 runs (40 atoms, spin-polarised, cell with vacuum): from 6.2 min (35 k-points, 5 steps) to 12 min (35 k-points, 7 steps) on 16 vCPUs (AMD EPYC), summing to 25 min.", "r²SCAN single point, 6 runs (spin-polarised): from 58 s (20 atoms, 990 k-points) to 4.7 min (40 atoms, 88 k-points, cell with vacuum) on 16 vCPUs, summing to 15 min.", "Together these used 14 vCPU-hours.", "These runs were for 3 cuts of its faces together."]}}